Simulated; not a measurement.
{"material": "amorphous As₄₅Te₂₉Se₂₆", "family": "selector and phase-change alloys", "design": {"base": "As", "second": "Te", "second_percent": 29, "third": "Se", "third_percent": 26, "fourth": null, "fourth_percent": 0}, "nominal_atomic_percent": {"As": 45.0, "Se": 26.0, "Te": 29.0}, "method": "One cell of this glass, which learned potentials quenched from the melt and DFT then relaxed. One cell's values scatter about the glass's. The melts were cooled under a load, which was chosen to bring six trial glasses near their measured densities. So fast a quench leaves more disorder than a real glass has, and the composition may really crystallise or unmix. VASP then calculated the cells in r²SCAN+rVV10 at one k-point, without spin. A cell counts as relaxed if no force is over 0.15 eV/Å. A learned potential proposes how the ions follow a strain or a field, and directions in which it slides are pinned. That can leave one cell's modulus a fifth too high. The moduli are Voigt's averages, an upper bound. Neighbours are counted within 0.4 Å of the sum of their covalent radii but not across four-membered rings, and their means are over the atoms. The mean bond length averages each kind of bond's median. The formation energy is from the elements' crystals and molecules, whose runs had their own cutoff and k-meshes, with no correction. The electrons' responses are plain r²SCAN's. The spectrum is of independent electrons on a finer mesh, with the empty bands raised by HSE06's shift. Tauc's line is fitted where α is 100,000 to 400,000 per cm. The index is at 1550 nm, from that spectrum alone. The index leaves out the defects' absorption, below the Tauc gap or under 0.25 eV in r²SCAN. A nearly gapless cell's index can be a fifth from the others'.", "check_against_measurements": {"summary": "Against measurements on chalcogenide films and glasses, this method's mean error, and its root-mean-square error in a change, were: density 3% low and 4% (32 cases, and 1 with no value); Young's modulus 14% low and 20% (32 cases); index 7% high and 11% (18 cases); dielectric constant κ 4% high and 24% (8 cases, and 2 with no value); Tauc gap 22% low and 29% (27 cases). Over amorphous materials of all sorts, they were 1% high and 2% for 50 bond lengths, and 1% high and 13% for 53 coordination numbers. Between like materials the Tauc gap did no better than predicting no change. There were too few cases to judge dielectric constant κ. No formation energy or thermal conductivity was compared.", "properties": {"density": {"bar": "met", "least_change_taken_as_resolved": "10%"}, "Young's modulus": {"bar": "missed, with an error in a change of 20%, against a bar of 13% and 44% for predicting no change", "least_change_taken_as_resolved": "22%"}, "refractive index": {"bar": "missed, with an error in a change of 11%, against a bar of 3.5% and 22% for predicting no change", "least_change_taken_as_resolved": "13%"}, "mean bond length": {"bar": "missed, with an error in a change of 2.7% among films, against a bar of 2% and 22% for predicting no change", "least_change_taken_as_resolved": "4%"}, "mean coordination number": {"bar": "missed, with an error in a change of 13% (15% among films), against a bar of 10% and 69% for predicting no change", "least_change_taken_as_resolved": "17%"}}, "failed": {"Tauc gap, between like materials": "an error in a change of 29%, against a bar of 9% and 24% for predicting no change"}}, "atoms_in_the_cell": {"As": 46, "Se": 26, "Te": 29}, "density_g_per_cm3": 4.919, "youngs_modulus_gpa": 16.613, "mean_coordination": 2.495, "mean_bond_length_angstrom": 2.549, "formation_energy_ev_per_atom": 0.064, "refractive_index": 3.555, "tauc_gap_ev": 1.039, "bulk_modulus_gpa": 15.405, "shear_modulus_gpa": 6.292, "hse06_gap_between_levels_at_gamma_ev": 0.337, "failures": ["It gave no response to a field. Its gap in r²SCAN is under 0.25 eV, which is too narrow for a finite field."], "structure_from_the_learned_potential": {"cubic_cell_side_angstrom": 14.571, "positions_angstrom": {"As": [[8.865, 0.806, 9.677], [1.656, 2.268, 13.629], [8.123, 8.518, 5.749], [2.197, 0.088, 4.366], [3.449, 5.353, 5.346], [11.974, 3.281, 3.146], [11.173, 7.356, 4.63], [3.358, 11.653, 2.525], [1.465, 6.729, 10.098], [5.994, 3.405, 9.649], [11.437, 8.338, 13.312], [5.958, 2.142, 2.251], [9.015, 5.913, 11.241], [4.857, 13.408, 3.377], [13.198, 9.76, 12.201], [7.315, 7.413, 14.346], [8.758, 13.802, 13.641], [12.683, 5.284, 1.741], [12.921, 6.382, 12.774], [13.949, 0.787, 1.508], [12.548, 10.334, 4.275], [3.526, 8.11, 3.226], [12.509, 7.945, 9.673], [7.656, 13.573, 5.784], [2.673, 12.533, 9.763], [0.092, 10.795, 13.973], [7.516, 10.779, 8.424], [7.989, 12.537, 11.679], [14.273, 14.131, 8.012], [9.084, 2.218, 11.72], [9.209, 7.815, 7.991], [14.491, 11.859, 3.951], [1.745, 4.213, 10.333], [1.37, 1.342, 8.354], [3.498, 6.942, 8.694], [12.65, 0.114, 9.808], [2.397, 7.283, 6.471], [9.556, 11.45, 14.102], [13.208, 0.663, 6.063], [9.608, 3.907, 3.574], [2.289, 9.708, 11.162], [6.207, 14.315, 1.523], [11.943, 10.159, 1.847], [0.621, 4.241, 12.537], [5.94, 7.388, 3.03], [3.205, 8.436, 0.78]], "Se": [[13.452, 8.083, 4.341], [11.078, 1.7, 8.887], [6.207, 1.764, 4.638], [13.032, 12.034, 0.734], [3.579, 11.666, 11.82], [4.372, 10.499, 0.669], [14.509, 7.475, 8.4], [0.683, 11.13, 10.033], [7.53, 2.159, 8.206], [5.942, 5.948, 1.13], [1.343, 5.127, 6.432], [2.628, 13.256, 6.278], [7.187, 11.162, 13.55], [10.567, 0.54, 12.705], [11.666, 1.632, 1.413], [11.413, 8.586, 7.597], [0.526, 1.777, 5.078], [12.696, 13.455, 4.537], [8.135, 5.368, 13.378], [6.213, 9.322, 6.974], [6.445, 11.981, 4.437], [11.552, 12.526, 9.489], [4.325, 3.758, 8.102], [2.58, 5.946, 3.122], [3.831, 9.262, 9.325], [14.5, 3.115, 9.202]], "Te": [[9.715, 11.523, 2.204], [8.439, 2.729, 1.514], [0.525, 8.82, 1.072], [6.773, 1.83, 12.893], [4.525, 5.769, 11.966], [9.866, 2.002, 5.448], [11.922, 12.054, 11.978], [5.535, 8.278, 12.483], [9.349, 5.213, 7.514], [6.875, 6.014, 9.566], [7.023, 6.145, 5.176], [2.546, 5.351, 13.939], [5.764, 12.703, 8.364], [6.093, 14.199, 10.899], [4.35, 14.317, 14.245], [2.084, 0.37, 10.702], [9.291, 11.704, 6.656], [9.329, 14.404, 3.869], [7.61, 9.267, 2.563], [14.293, 0.431, 13.467], [1.148, 11.106, 6.106], [12.176, 5.416, 10.455], [0.965, 2.927, 1.509], [9.598, 8.525, 11.428], [3.808, 1.856, 5.571], [2.084, 13.325, 0.978], [11.892, 4.288, 14.048], [10.502, 6.742, 2.127], [11.763, 5.169, 5.966]]}}, "structure_relaxed_by_dft": {"cubic_cell_side_angstrom": 14.59, "positions_angstrom": {"As": [[8.976, 0.717, 9.666], [1.624, 2.331, 13.47], [8.171, 8.665, 5.866], [2.233, 0.133, 4.46], [3.723, 5.277, 5.37], [11.949, 3.223, 3.102], [11.068, 7.443, 4.419], [3.354, 11.61, 2.546], [1.421, 6.837, 9.92], [6.182, 3.276, 9.606], [11.328, 8.292, 13.53], [5.876, 2.159, 2.295], [9.14, 5.637, 11.5], [4.809, 13.393, 3.416], [13.127, 9.639, 12.33], [7.374, 7.294, 14.282], [8.703, 13.9, 13.546], [12.614, 5.249, 1.594], [12.842, 6.394, 12.825], [13.991, 0.862, 1.456], [12.555, 10.389, 4.327], [3.626, 8.171, 3.251], [12.808, 8.235, 9.454], [7.232, 13.49, 6.268], [2.491, 12.525, 9.797], [0.045, 10.867, 13.98], [7.144, 10.603, 8.734], [7.996, 12.628, 11.547], [14.429, 14.179, 8.041], [9.04, 2.251, 11.635], [9.305, 7.828, 7.99], [14.51, 11.875, 3.991], [1.735, 4.343, 10.234], [1.404, 1.47, 8.352], [3.586, 6.988, 8.715], [12.786, 0.007, 9.884], [2.636, 7.237, 6.417], [9.615, 11.623, 14.119], [13.252, 0.638, 6.1], [9.584, 3.88, 3.491], [2.348, 9.67, 11.258], [6.133, 14.35, 1.533], [11.816, 10.425, 1.92], [0.537, 4.321, 12.413], [6.123, 7.672, 2.954], [3.291, 8.5, 0.78]], "Se": [[13.368, 8.117, 4.048], [11.183, 1.594, 8.954], [6.228, 1.613, 4.638], [13.099, 12.124, 0.767], [3.606, 11.689, 11.786], [4.494, 10.564, 0.712], [14.582, 7.384, 8.057], [0.561, 11.05, 10.343], [7.696, 2.06, 8.101], [5.992, 6.011, 1.245], [1.548, 5.076, 6.349], [2.622, 13.23, 6.316], [7.364, 11.108, 13.412], [10.527, 0.673, 12.708], [11.641, 1.561, 1.39], [11.456, 8.705, 7.444], [0.494, 1.797, 5.125], [12.695, 13.501, 4.539], [7.813, 5.114, 13.446], [6.137, 9.1, 7.108], [6.467, 12.029, 4.487], [11.864, 12.422, 9.356], [4.468, 3.801, 8.165], [2.98, 5.9, 3.104], [3.735, 9.366, 9.259], [14.481, 3.165, 9.229]], "Te": [[9.745, 12.002, 2.187], [8.443, 2.409, 1.629], [0.661, 9.004, 1.165], [6.732, 1.754, 12.863], [4.397, 5.743, 11.99], [10.096, 2.161, 5.574], [11.555, 11.689, 11.798], [5.516, 8.183, 12.477], [9.407, 5.206, 7.48], [7.209, 5.829, 9.644], [7.185, 6.329, 5.007], [2.304, 5.58, 13.874], [5.464, 12.551, 8.362], [6.039, 14.327, 10.924], [4.347, 14.14, 14.231], [2.157, 0.392, 10.678], [8.992, 11.771, 7.133], [9.358, 14.392, 4.552], [7.886, 9.499, 2.396], [14.314, 0.471, 13.462], [0.991, 11.157, 6.224], [12.185, 5.818, 10.33], [0.953, 3.036, 1.327], [9.402, 8.281, 11.737], [3.94, 1.74, 5.817], [2.09, 13.361, 1.062], [11.8, 4.21, 13.939], [10.367, 6.558, 1.983], [11.761, 5.306, 5.753]]}}, "run_times": ["melt and quench on a learned NEP in LAMMPS, and an anneal on PET-MAD-S 1.6, 6 runs (97 to 101 atoms): 1,002 to 1,651 s each on 4 vCPUs (AMD EPYC).", "r²SCAN+rVV10 relaxation in VASP, 6 runs (97 to 101 atoms): 875 to 2,797 s each on 16 vCPUs (AMD EPYC, Intel Xeon).", "r²SCAN response to a field in VASP, 3 runs (97 to 99 atoms): 1,978 to 4,790 s each on 16 vCPUs (AMD EPYC).", "r²SCAN+rVV10 force constants in VASP, 2 runs (97 to 99 atoms): 503 to 581 s each on 16 vCPUs (AMD EPYC, Intel Xeon).", "r²SCAN+rVV10 elastic constants in VASP, 6 runs (97 to 101 atoms): 782 to 1,315 s each on 16 vCPUs (AMD EPYC, Intel Xeon).", "HSE06 levels in VASP, 4 runs (97 to 101 atoms): 205 to 282 s each on 16 vCPUs (AMD EPYC, Intel Xeon).", "r²SCAN optical spectrum in VASP, 4 runs (97 to 101 atoms): 340 to 1,452 s each on 16 vCPUs (AMD EPYC, Intel Xeon).", "r²SCAN response to a field in VASP, with no result: 67 s on 16 vCPUs (Intel Xeon)."]}